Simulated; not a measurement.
{"formula": "Tl2Se2O5", "space_group": "P1", "property": "electric field gradients and quadrupole couplings", "method": {"name": "r²SCAN", "program": "dft", "known_error": "In our tests on 74 crystals, 83 quadrupole couplings of various elements lay typically 10% from the measured ones, and within 25% four times in five, though small ones can be far off."}, "notes": ["The gradients are for atoms at rest. Vzz is the tensor's principal value of largest size. A coupling is the size of eQVzz/h, for the isotope's tabulated quadrupole moment Q (Stone, IAEA, INDC(NDS)-0833, 2021). A site's number counts its element's sites in the structure's order.", "Spin–orbit coupling is left out, which can move the gradients at and beside Tl. In our tests it moved some heavy elements' by next to nothing, and Bi's in Bi₂Se₃ by over half.", "We haven't compared a gradient at Tl1 and Tl2 with measurement, so the known error doesn't cover it.", "The remaining notes are on the crystal's structure and ground state.", "The gap in r²SCAN is typically 20 to 30% too narrow, by our tests."], "caution": "Some of these results are doubtful; see the notes after them.", "structure": {"cell": {"a": 4.787, "b": 6.037, "c": 7.38, "alpha": 66.42, "beta": 71.58, "gamma": 89.73}, "sites": [["Tl", "1a", 0, 0, 0], ["Tl", "1a", 0.2962, 0.7392, 0.5947], ["Se", "1a", 0.4436, 0.3767, 0.1085], ["Se", "1a", 0.8621, 0.2933, 0.5042], ["O", "1a", 0.1475, 0.3911, 0.033], ["O", "1a", 0.2722, 0.3837, 0.3671], ["O", "1a", 0.4949, 0.0837, 0.1841], ["O", "1a", 0.8312, 0.9914, 0.5981], ["O", "1a", 0.8542, 0.3586, 0.7051]], "relaxed_in": "r²SCAN", "starting_structure": "a guess, made by putting other elements into another crystal's structure, and relaxing or resizing it with learned potentials"}, "values": {"sites": {"Tl1": {"Vzz_1e21_V_per_m2": -17.2, "asymmetry": 0.43}, "Tl2": {"Vzz_1e21_V_per_m2": 8.71, "asymmetry": 0.49}, "Se1": {"Vzz_1e21_V_per_m2": -37.9, "asymmetry": 0.5}, "Se2": {"Vzz_1e21_V_per_m2": -36.6, "asymmetry": 0.52}, "O1": {"Vzz_1e21_V_per_m2": 13.7, "asymmetry": 0.13, "Vzz_axis": "towards a neighbouring Se", "isotope": "17O", "quadrupole_coupling_size_MHz": 8.45, "highest_NQR_line_MHz": 2.53}, "O2": {"Vzz_1e21_V_per_m2": 13.4, "asymmetry": 0.85, "Vzz_axis": "at 32° to its shortest bond (to Se)", "isotope": "17O", "quadrupole_coupling_size_MHz": 8.32, "highest_NQR_line_MHz": 2.25}, "O3": {"Vzz_1e21_V_per_m2": 13.5, "asymmetry": 0.2, "Vzz_axis": "towards a neighbouring Se", "isotope": "17O", "quadrupole_coupling_size_MHz": 8.36, "highest_NQR_line_MHz": 2.49}, "O4": {"Vzz_1e21_V_per_m2": 13.1, "asymmetry": 0.32, "Vzz_axis": "towards a neighbouring Se", "isotope": "17O", "quadrupole_coupling_size_MHz": 8.1, "highest_NQR_line_MHz": 2.38}, "O5": {"Vzz_1e21_V_per_m2": 13.3, "asymmetry": 0.16, "Vzz_axis": "towards a neighbouring Se", "isotope": "17O", "quadrupole_coupling_size_MHz": 8.2, "highest_NQR_line_MHz": 2.45}}}, "ground_state": {"method": "r²SCAN", "program": "dft", "energy_above_hull_meV_per_atom": 0, "magnetic_order": "none"}, "notes_on_the_results": {"notes": ["By Löwdin's projections, O1's p orbital along the axis of Vzz holds 1.39 electrons, and the two across it 1.77 each on average; O2's p orbital along the axis of Vzz holds 1.37 electrons, and the two across it 1.76 each on average; O3's p orbital along the axis of Vzz holds 1.39 electrons, and the two across it 1.76 each on average. These counts move charge from anions to cations, so they compare only between sites with like neighbours, and to about 0.03 electron. In our tests such counts followed large changes of a gradient, but not always those of about 10%.", "Where the asymmetry is near 1, Vzz's sign and axis say little.", "The remaining notes are on the crystal's structure and ground state.", "Learned potentials relaxed some other structures of this formula and put them higher, and DFT didn't calculate them, so one may still be lower."]}, "run_times": {"this_property": ["r²SCAN single point with electric field gradients (9 atoms, 210 k-points): 16 s on 16 vCPUs (Intel Xeon).", "r²SCAN single point (9 atoms, 210 k-points): 7 s on 16 vCPUs (AMD EPYC).", "Together these used 6.1 vCPU-minutes."]}}